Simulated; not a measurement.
{"formula": "CuFeSe2", "space_group": "P-42m", "property": "Bader charges", "method": {"name": "r²SCAN, with Bader's analysis of the density", "program": "our DFT code", "known_error": "In our tests on over 100 crystals, our DFT code's and VASP's mean charges of an element differed by 0.01 e in the median, and by about 0.3 e at most, in perchlorates, where our DFT code's match a calculation with all the electrons."}, "notes": ["Sites are numbered by element in the order of the structure's list, and are given only where an element's atoms differ by 0.05 e or more.", "A Bader charge is not an oxidation state: in a salt it's usually smaller, and in an alloy it also counts how the atoms share the space.", "Our own script averages the atoms' charges, and gives any maximum of the density on a bond between two like atoms of a non-metal or metalloid to those atoms.", "The remaining notes are on the crystal's structure and ground state.", "A real form can lie above another if it is made at high pressure or temperature. DFT can also misrank two forms, as r²SCAN puts rutile above anatase, and hcp Co above bcc.", "r²SCAN's large moments can open a gap in a chalcogenide or pnictide of Fe, Co or Ni that is really a metal, as FeSe is, though a real gap may also be over twice as wide.", "r²SCAN can choose the wrong magnetic order, or give one to a crystal that really has none."], "caution": "The crystal's structure or ground state is in some doubt; see the notes after the results.", "structure": {"cell": {"a": 5.53, "c": 5.45}, "sites": [["Cu", "1a", 0, 0, 0], ["Cu", "1c", 0, 0, 0.5], ["Fe", "2e", 0.5, 0, 0], ["Se", "4n", 0.2599, 0.2599, 0.2549]], "relaxed_in": "r²SCAN", "starting_structure": "a measured one from the Crystallography Open Database"}, "values": {"mean_charges_e": {"Cu": 0.39, "Fe": 1.0, "Se": -0.69}, "charges_of_unlike_sites_e": {"Cu1": 0.32, "Cu2": 0.45}, "mean_basin_volumes_Å3": {"Cu": 13.4, "Fe": 12.8, "Se": 28.6}}, "ground_state": {"method": "r²SCAN", "program": "our DFT code", "energy_above_hull_meV_per_atom": 25, "magnetic_order": "antiferromagnetic"}, "notes_on_the_results": {"notes": ["The remaining notes are on the crystal's structure and ground state.", "The crystal's relaxation began in space group P-42c with 16 atoms in the primitive cell, and ended within 0.03 Å of the higher symmetry of space group P-42m.", "The crystal lies 25 meV per atom above another structure of this formula, one from our own calculations in space group P-42m too but with its atoms arranged differently."]}, "run_times": {"this_property": ["Our DFT code, r²SCAN single point with Bader charges (16 atoms, 128 k-points, spin-polarised): 82 s on 16 vCPUs (AMD EPYC)."]}}